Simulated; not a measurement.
{"formula": "Ga3Al2P3S3", "space_group": "Pmm2", "property": "surface energy and band edges", "of": {"face": "(0 1 1)", "terminations": ["P, with S at 0.13 Å beneath it as cut", "Ga, with PS at 0.33 Å beneath it as cut"]}, "method": {"name": "r²SCAN on a slab", "program": "dft"}, "notes": ["The cut breaks 4.2 Ga–P (2.34 Å), 2.1 Al–P (2.39 Å) and 2.1 Ga–S (2.32 Å) bonds per nm², for the two new faces together.", "The slab's two sides differ, so its energy and stress are their means, and any pair of numbers is in the order of the terminations.", "The slab is bare and stoichiometric. A learned potential (PET-OMat) chose its cut.", "The remaining notes are on the crystal's structure and ground state.", "The gap in r²SCAN is typically 20 to 30% too narrow, by our tests."], "caution": "Some of these results are doubtful; see the notes after them.", "structure": {"cell": {"a": 3.784, "b": 11.364, "c": 5.423}, "sites": [["Ga", "1a", 0, 0, 0], ["Ga", "2h", 0.5, 0.1678, 0.492], ["Al", "2g", 0, 0.344, 0.9824], ["P", "1c", 0.5, 0, 0.7445], ["P", "2g", 0, 0.1737, 0.2393], ["S", "1b", 0, 0.5, 0.2175], ["S", "2h", 0.5, 0.3362, 0.7348]], "relaxed_in": "r²SCAN", "starting_structure": "a calculated one, made by putting other elements into a structure from the Materials Project or the Crystallography Open Database and relaxing it with the learned potential PET-OMat", "slab": {"atoms": 110, "thickness_A": 24.5, "surface_cell": {"a": 7.57, "b": 12.59, "gamma": 90.0}}}, "values": {"mean_surface_energy_J_per_m2": null, "ionisation_energy_eV": null, "electron_affinity_eV": null}, "ground_state": {"method": "r²SCAN", "program": "dft", "energy_above_hull_meV_per_atom": 37, "magnetic_order": "none"}, "notes_on_the_results": {"notes": ["As cut, the slab has an electric field inside, from a polar cut or from charge that passes between its sides, and it wasn't relaxed. Another termination of this face needn't have one. Such a field tilts a slab's levels, and makes its energy depend on its thickness. So its figures are unreliable, and none is given as a value."], "on_the_method": {"known_error": "None applies, since it gives no value."}}, "run_times": {"this_property": ["The learned potential PET-OMat, first guess at the structure, which DFT may not use (11 atoms): 11 s on 4 vCPUs (Intel Xeon).", "The learned potential PET-OMat, screening and relaxations of candidate slabs, 5 runs (at most 128 atoms): from 35 s (1 face) to 6.0 min (13 faces) on 16 vCPUs, summing to 11 min.", "r²SCAN single point, 9 runs: from 6 s (11 atoms, 12 k-points, cell with vacuum) to 20 s (22 atoms, 24 k-points, cell with vacuum) on 4 vCPUs (AMD EPYC), summing to 1.8 min.", "r²SCAN single point, 19 runs: from 17 s (66 atoms, 6 k-points, cell with vacuum) to 5.6 min (99 atoms, 30 k-points, cell with vacuum) on 16 vCPUs, summing to 30 min.", "r²SCAN relaxation in a fixed cell (11 atoms, 15 k-points, cell with vacuum, 5 steps): 10 s on 4 vCPUs (AMD EPYC).", "r²SCAN relaxation in a fixed cell (22 atoms, 15 k-points, cell with vacuum, 5 steps): 12 s on 16 vCPUs (Intel Xeon).", "r²SCAN single point with band energies (22 atoms, 24 k-points, bands at 33 k-points, cell with vacuum): 15 s on 16 vCPUs (AMD EPYC).", "r²SCAN single point with band energies, 2 runs (11 atoms, bands at 1 k-point): 7 s (36 k-points) and 7 s (32 k-points) on 4 vCPUs (AMD EPYC).", "HSE06 single point with band energies (11 atoms, 36 k-points, bands at 4 k-points): 9 s on 16 vCPUs (AMD EPYC).", "HSE06 single point (11 atoms, 12 k-points, cell with vacuum): 12 s on 16 vCPUs (AMD EPYC).", "Together these used 11 vCPU-hours.", "These runs were for 9 cuts of its faces together."]}}